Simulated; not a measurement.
{"formula": "La12MgFe6", "space_group": "Im-3", "property": "altermagnetism and spin splitting", "method": {"name": "r²SCAN", "program": "dft", "known_error": "Its classing of a given order agreed with a second analysis for all 137 antiferromagnets in our tests, so it is as sure as the calculated order and structure."}, "notes": ["In the calculated order, spins are parallel out to 2.23 Å, and opposed in 1/3 of the Fe–Fe pairs at 4.21 Å. The real crystal's pattern can be another.", "The remaining notes are on the crystal's structure and ground state.", "r²SCAN puts the magnetic metals Cr, Fe and Co too low in energy beside many of their compounds, so one that has been made can seem unstable, most of all where that element is among its competing phases.", "r²SCAN can give a metal moments that are too large, or that the real one lacks, and can choose the wrong order."], "caution": "The crystal's structure or ground state is in some doubt; see the notes after the results.", "structure": {"cell": {"a": 10.346}, "sites": [["La", "24g", 0, 0.1975, 0.3022], ["Mg", "2a", 0, 0, 0], ["Fe", "12e", 0.1078, 0, 0.5]], "relaxed_in": "r²SCAN", "starting_structure": "a guess, made by putting other elements into a known structure and scaling its cell"}, "values": {"is_altermagnet": false, "largest_spin_moment_within_a_sphere_μB": 2.34}, "ground_state": {"method": "r²SCAN", "program": "dft", "energy_above_hull_meV_per_atom": 155, "magnetic_order": "antiferromagnetic", "kind_of_order_is_decided_in_this_method": false}, "notes_on_the_results": {"notes": ["It isn't an altermagnet, since a translation takes one spin's atoms to the other's, which makes the two spins' bands the same at every k-point. None of the orders that were searched is one.", "The remaining notes are on the crystal's structure and ground state.", "The magnetic order is undecided, since the lowest states are too close to rank with confidence.", "A non-collinear magnetic order, of which none was calculated, is likely to be lower.", "In its magnetic order, a distortion strains the crystal by up to 1.3% and shifts atoms by up to 0.04 Å, which is averaged out in the structure that is given."]}}